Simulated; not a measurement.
{"formula": "K4BaBr6", "space_group": "Cmcm", "property": "spin–orbit splittings at the band edges", "method": {"name": "r²SCAN with spin–orbit coupling", "program": "dft", "known_error": "In our tests on 11 semiconductors with no atom heavier than tellurium, r²SCAN's split-off energies were typically 5% under the measured ones (in Carrier and Wei, arXiv:cond-mat/0403409), while its gaps are usually too narrow, and its spin splittings have had only one test against measurement (Sakano et al., arXiv:1205.3005)."}, "notes": ["The bands, and so the gap, were made self-consistent with spin–orbit coupling, with no atom moved.", "The crystal has an inversion, which with time reversal keeps every level twofold, so no band's spins are split.", "The remaining notes are on the crystal's structure and ground state.", "The gap of a halide in r²SCAN+rVV10 is typically 25 to 35% too narrow, by our tests."], "structure": {"cell": {"a": 4.545, "b": 15.218, "c": 22.602}, "sites": [["K", "8f", 0, 0.0876, 0.1299], ["K", "8f", 0, 0.3577, 0.0388], ["Ba", "4c", 0, 0.8373, 0.25], ["Br", "4a", 0, 0, 0], ["Br", "4c", 0, 0.1906, 0.25], ["Br", "8f", 0, 0.2683, 0.5956], ["Br", "8f", 0, 0.4416, 0.1682]], "relaxed_in": "r²SCAN+rVV10", "starting_structure": "a calculated one from the Alexandria database"}, "values": {"r²SCAN_gap_without_the_coupling_eV": 4.98, "r²SCAN_gap_with_the_coupling_eV": 4.88, "valence_top_at": "Γ", "conduction_bottom_at": "Γ", "valence_spin_splitting_meV": 0, "valence_spin_splitting_coefficient_α_eV_Å": 0, "conduction_spin_splitting_meV": 0, "conduction_spin_splitting_coefficient_α_eV_Å": 0}, "ground_state": {"method": "r²SCAN+rVV10", "program": "dft", "energy_above_hull_meV_per_atom": 30, "magnetic_order": "none"}, "notes_on_the_results": {"notes": ["Without the coupling, neither edge is a threefold level that lies clear of the other bands, so no split-off energy is given."]}, "run_times": {"this_property": ["r²SCAN single point (22 atoms, 15 k-points): 17 s on 4 vCPUs (Intel Xeon).", "r²SCAN single point (22 atoms, 54 k-points): 17 s on 16 vCPUs (AMD EPYC).", "r²SCAN single point with band energies (22 atoms, 15 k-points, bands at 28 k-points): 25 s on 16 vCPUs (AMD EPYC).", "r²SCAN single point with band energies (22 atoms, 15 k-points, bands at 8 k-points): 25 s on 4 vCPUs (Intel Xeon).", "r²SCAN+SOC single point with band energies (22 atoms, 15 k-points, with a search for the band edges): 23 min on 16 vCPUs (AMD EPYC).", "Together these used 6.4 vCPU-hours."]}}